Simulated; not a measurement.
{"formula": "CaMgCu2Si2", "space_group": "P-3m1", "property": "electric field gradients and quadrupole couplings", "method": {"name": "r²SCAN", "program": "dft", "known_error": "In our tests on 74 crystals, 83 quadrupole couplings of various elements lay typically 10% from the measured ones, and within 25% four times in five, though small ones can be far off."}, "notes": ["The gradients are for atoms at rest. Vzz is the tensor's principal value of largest size. A coupling is the size of eQVzz/h, for the isotope's tabulated quadrupole moment Q (Stone, IAEA, INDC(NDS)-0833, 2021)."], "caution": "Some of these results are doubtful; see the notes after them.", "values": {"sites": {"Ca": {"Vzz_1e21_V_per_m2": -0.29, "asymmetry": 0.0, "isotope": "43Ca", "quadrupole_coupling_size_MHz": 0.285, "highest_NQR_line_MHz": 0.061}, "Mg": {"Vzz_1e21_V_per_m2": 0.45, "asymmetry": 0.0, "isotope": "25Mg", "quadrupole_coupling_size_MHz": 2.15, "highest_NQR_line_MHz": 0.645}, "Cu": {"Vzz_1e21_V_per_m2": 4.04, "asymmetry": 0.0, "Vzz_axis": "along c", "isotope": "63Cu", "quadrupole_coupling_size_MHz": 21.5, "highest_NQR_line_MHz": 10.7}, "Si": {"Vzz_1e21_V_per_m2": 4.35, "asymmetry": 0.0}}}, "structure": {"cell": {"a": 4.128, "c": 6.914}, "sites": [["Ca", "1a", 0, 0, 0], ["Mg", "1b", 0, 0, 0.5], ["Cu", "2d", "1/3", "2/3", 0.3178], ["Si", "2d", "1/3", "2/3", 0.7143]], "relaxed_in": "r²SCAN", "starting_structure": "a calculated one from the Alexandria database"}, "ground_state": {"method": "r²SCAN", "program": "dft", "energy_above_hull_meV_per_atom": 85, "magnetic_order": "none"}, "notes_on_the_results": {"notes": ["By Löwdin's projections, Cu's d orbitals hold 9.71 electrons, and dxy + dx²−y² − (dxz + dyz)/2 − dz² is −0.03, with z along the axis of Vzz. These counts move charge from anions to cations, so they compare only between sites with like neighbours, and to about 0.03 electron. A positive imbalance makes Vzz more positive, but uneven p orbitals, which aren't counted, often outweigh it.", "At Ca, Mg and Si, a coarser mesh of k-points may change the gradient by up to a quarter, or by 0.04 × 10²¹ V/m² where it is small."]}, "run_times": {"this_property": ["r²SCAN single point with electric field gradients (6 atoms, 4,356 k-points): 12 s on 16 vCPUs (AMD EPYC).", "r²SCAN single point with electric field gradients (6 atoms, 2,187 k-points): 20 s on 4 vCPUs (AMD EPYC).", "r²SCAN single point (6 atoms, 1,029 k-points): 16 s on 4 vCPUs (AMD EPYC).", "Together these used 5.6 vCPU-minutes."]}}